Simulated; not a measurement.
{"formula": "ScPdZn4", "space_group": "F-43m", "property": "orbital make-up of the electronic states", "method": {"name": "r²SCAN, with Löwdin's projections of the states", "program": "our DFT code", "known_error": "In our tests on 61 crystals, our DFT code and VASP agreed within 0.05 eV on a centre and 1 point on a share nine times in ten, but another choice of orbitals often changes a share by 10 to 60% of itself, and typically moves a centre by 0.1 eV, or by 0.3 for an early metal's d and 0.7 for a metal's p."}, "notes": ["Our DFT code projects the states on free atoms' orbitals, made orthogonal by Löwdin's method, and our own script averages over energy, so counts and shares are approximate.", "A shell's centre is the mean energy of the middle 80% of its filled states, over all its element's atoms, and its marks are the means around their 10% and 90% points. Its count includes its share of the bonds, so a formally empty shell has one too.", "In our tests against measurement (in arXiv:1505.05245 and arXiv:2007.11150), r²SCAN put the d states of Zn and Cd 1.6 to 3.2 eV too high.", "Energies are from the Fermi level, and states are counted down to −12 eV, or −17 for Sc 3d and Zn 3d. A shell may have gaps between its marks, so its centre is a mean and needn't be a level. Weight in a distant band can pull a mark far out, and the centre too.", "Densities of states are of both spins, and are converged to about 5%, except beside narrow peaks and in dips. Those at the Fermi level are averaged over about 0.1 eV, so beside a steep edge they take in its tail.", "The d shell of Sc is wide enough to take in part of the neighbours' states, so its weight in the filled states and at the Fermi level can be too high."], "caution": "Some of these results are doubtful; see the notes after them.", "values": {"filled_shells": {"Sc 3d": {"electrons_per_atom": 2.2, "centre_eV": -2.58, "lower_mark_eV": -6.7, "upper_mark_eV": -0.3}, "Pd 4d": {"electrons_per_atom": 9.5, "centre_eV": -3.61, "lower_mark_eV": -4.8, "upper_mark_eV": -2.6}, "Zn 3d": {"electrons_per_atom": 10.0, "centre_eV": -8.26, "lower_mark_eV": -8.9, "upper_mark_eV": -7.7}}, "states_at_the_fermi_level_per_eV_per_atom": 0.74, "mean_states_per_eV_per_atom_in_ranges_from_the_fermi_level": {"−1.5 to 0 eV": 0.18, "−0.3 to 0 eV": 0.49, "0 to 0.3 eV": 0.85, "0 to 1.5 eV": 0.7}, "shares_at_the_fermi_level_percent": {"Sc 3d": 37, "Pd 4d": 12, "Zn 3d": 2, "the rest": 49}, "states_at_the_fermi_level_per_eV_per_atom_of_its_element": {"Sc 3d": 1.66, "Pd 4d": 0.52, "Zn 3d": 0.019}}, "structure": {"cell": {"a": 7.109}, "sites": [["Sc", "4a", 0, 0, 0], ["Pd", "4c", 0.25, 0.25, 0.25], ["Zn", "16e", 0.6246, 0.6246, 0.6246]], "relaxed_in": "r²SCAN", "starting_structure": "a calculated one from the Alexandria database"}, "ground_state": {"method": "r²SCAN", "program": "our DFT code", "energy_above_hull_meV_per_atom": 28, "magnetic_order": "ferromagnetic", "kind_of_order_is_decided_in_this_method": false}, "notes_on_the_results": {"notes": ["Within 1.5 eV of the Fermi level the density of states, per eV and atom and averaged over about 0.1 eV, is highest (0.98) at +0.35 eV. It stays above half of that from −0.13 to +0.58 eV. Within 1.5 eV of the Fermi level it is lowest (0.029) at −0.65 eV.", "The rest of the states lies in shells that aren't named, such as most elements' outer s, or in no orbital, as between the atoms. At the Fermi level it is so large that the named shells are a poor description. Most metals' empty p shells aren't projected on, so their neighbours' counts and shares take in part of that weight.", "The remaining notes are on the crystal's structure and ground state.", "The magnetic order is undecided, since the lowest states are too close to rank with confidence. DFT often gives a metal weak moments that the real one lacks, so this one's may not be real."]}, "run_times": {"this_property": ["Our DFT code, r²SCAN single point with density of states (6 atoms, 9×9×9 k-mesh, 16×16×16 k-mesh for the density of states, spin-polarised): 51 s on 4 vCPUs (AMD EPYC).", "Our DFT code, r²SCAN single point with density of states (6 atoms, 13×13×13 k-mesh, 16×16×16 k-mesh for the density of states, spin-polarised): 44 s on 16 vCPUs (AMD EPYC).", "Together these used 15 vCPU-minutes."]}}